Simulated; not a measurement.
{"material": "amorphous Ta₀.₈Si₀.₂O₂.₄ on Si", "family": "amorphous insulators on silicon, germanium and other cubic channels", "design": {"channel": "Si", "host": "Ta", "guest": "Si", "share": 0.2, "nitrogen": 0}, "what": "one periodic stack of amorphous Ta₀.₈Si₀.₂O₂.₄ and Si(001), with two interfaces", "formula": "Ta28O100Si95", "method": "A stack is periodic, with two abrupt interfaces on Si(001), and has no native oxide, interlayer, hydrogen or fixed charge. The insulator has just enough extra anions to take the electrons of the faces' cut bonds. The insulator was melted and quenched between the faces by the learned potential PET-MAD, with every mass set to 25 u, under restraints that keep the channel whole, its back bonds free of anions, the anions apart and the film unpolarised. Then r²SCAN relaxed it for up to about eight steps at one k-point, with the channel's inner planes held, and lined up the two sides by the potentials at their atoms. The insulator's edges are medians over 6 cells of the glass alone, which PET-MAD quenched and r²SCAN relaxed. They are from PBE0 with 1/ε∞ of exact exchange, in one snapshot of PET-MAD's zero-point and 300 K vibrations. The channel's edges are HSE06's at r²SCAN's lattice, with the valence edge raised as spin–orbit coupling raises r²SCAN's. The code is our DFT code, but for the channel's lattice and spin–orbit shift and the glass's ε∞, which are VASP's.", "check_against_measurements": {"summary": "This method failed its check, against internal photoemission from one group on 12 channels and photoemission from seven groups on silicon. Between channels, a change in the insulator's conduction edge over the channel's valence edge was 0.68 eV off (root mean square), where 0.5 was allowed and predicting no change gives 0.70. A change of insulator was 0.69 eV off for electrons, against 0.64, and 0.87 for holes, against 0.92. Without silica, both were about twice as far off as predicting no change. Against internal photoemission, the conduction edges of insulators other than silica lay 0.5 eV too low on silicon, on average, and 0.5 eV too high on germanium. Barriers for holes were 0.7 eV too high on average, and Al₂O₃'s and HfO₂'s on silicon 0.9 to 2.3 eV too high. Nine of the alloy channels weren't compared, SiGe among them. The channel's gap, which the barrier for electrons subtracts, is unchecked, as are the density, the permittivity and the bonds.", "properties": {}}, "caveats": ["The potential feels no long-range field, and it sets where the ions near the interface end up, and so the interface's dipole. Melting eight pairs again in r²SCAN moved their mean barriers by up to 0.7 eV, and the standard errors leave that out.", "A stack has a gap if r²SCAN gives it over 0.3 eV at its one k-point. The others are averaged in, and the mean is unsound if they are the majority.", "By our own rule, a cell is partly crystallised if its cations' strongest Bragg peak is over half a perfect crystal's. Glassy ones have 0.15 to 0.4 of it, and some lie between.", "The hybrid's gaps of these glasses can miss those of real films by about 2 eV either way. Silica's is 9.9 eV against a measured 8.9 (Afanas'ev and Stesmans, 2000)."], "against_photoemission": "This very pair wasn't compared. In the check's Ta₂O₅ on Si, the barrier for holes is 0.53 eV above one group's measured value. This design may miss by another amount.", "this_stack": {"electron_barrier_ev": 1.07, "hole_barrier_ev": 3.867, "r2scan_gap_at_one_k_point_ev": 1.076}, "mean_of_all_stacks": {"electron_barrier_ev": 0.762, "hole_barrier_ev": 4.175, "percent_with_a_gap": 100.0}, "partly_crystallised": false, "strongest_bragg_peak_of_the_cations": 0.179, "mean_atom_of_the_channel_faces": {"bonds_to_insulator_anions": 2.0, "bonds_to_insulator_cations": 0.0, "bonds_along_the_face": 0.0, "share_with_under_four_bonds": 0.0}, "largest_force_left_ev_angstrom": 0.063, "quench_ps": 13.8, "structure_from_learned_potential": {"lattice_angstrom": [[10.88, 0.0, 0.0], [0.0, 10.88, 0.0], [0.0, 0.0, 33.256]], "sites_fractional": [["Si", 0.0025, 0.0061, 0.4095], ["Si", 0.2077, 0.2204, 0.4178], ["Si", 0.9718, 0.4765, 0.4103], ["Si", 0.27, 0.7638, 0.4122], ["Si", 0.4789, 0.9679, 0.4115], ["Si", 0.7567, 0.2843, 0.4039], ["Si", 0.5168, 0.5216, 0.4042], ["Si", 0.712, 0.735, 0.4115], ["Si", 0.1202, 0.37, 0.3718], ["Si", 0.3698, 0.1254, 0.3759], ["Si", 0.1235, 0.8702, 0.3705], ["Si", 0.3707, 0.6287, 0.3669], ["Si", 0.6214, 0.3843, 0.3621], ["Si", 0.8635, 0.122, 0.37], ["Si", 0.6144, 0.8702, 0.3664], ["Si", 0.8703, 0.6311, 0.3725], ["Si", 0.9963, 0.246, 0.3287], ["Si", 0.2497, 0.0008, 0.3299], ["Si", 0.9988, 0.7482, 0.3291], ["Si", 0.2456, 0.4958, 0.3291], ["Si", 0.4931, 0.245, 0.3291], ["Si", 0.7446, 0.9975, 0.3278], ["Si", 0.4955, 0.7469, 0.3252], ["Si", 0.7548, 0.5081, 0.3262], ["Si", 0.125, 0.125, 0.2863], ["Si", 0.375, 0.375, 0.2863], ["Si", 0.125, 0.625, 0.2863], ["Si", 0.375, 0.875, 0.2863], ["Si", 0.625, 0.125, 0.2863], ["Si", 0.875, 0.375, 0.2863], ["Si", 0.625, 0.625, 0.2863], ["Si", 0.875, 0.875, 0.2863], ["Si", 0.0, 0.0, 0.2454], ["Si", 0.25, 0.25, 0.2454], ["Si", 0.0, 0.5, 0.2454], ["Si", 0.25, 0.75, 0.2454], ["Si", 0.5, 0.0, 0.2454], ["Si", 0.75, 0.25, 0.2454], ["Si", 0.5, 0.5, 0.2454], ["Si", 0.75, 0.75, 0.2454], ["Si", 0.125, 0.375, 0.2045], ["Si", 0.375, 0.125, 0.2045], ["Si", 0.125, 0.875, 0.2045], ["Si", 0.375, 0.625, 0.2045], ["Si", 0.625, 0.375, 0.2045], ["Si", 0.875, 0.125, 0.2045], ["Si", 0.625, 0.875, 0.2045], ["Si", 0.875, 0.625, 0.2045], ["Si", 0.0, 0.25, 0.1636], ["Si", 0.25, 0.0, 0.1636], ["Si", 0.0, 0.75, 0.1636], ["Si", 0.25, 0.5, 0.1636], ["Si", 0.5, 0.25, 0.1636], ["Si", 0.75, 0.0, 0.1636], ["Si", 0.5, 0.75, 0.1636], ["Si", 0.75, 0.5, 0.1636], ["Si", 0.125, 0.125, 0.1227], ["Si", 0.375, 0.375, 0.1227], ["Si", 0.125, 0.625, 0.1227], ["Si", 0.375, 0.875, 0.1227], ["Si", 0.625, 0.125, 0.1227], ["Si", 0.875, 0.375, 0.1227], ["Si", 0.625, 0.625, 0.1227], ["Si", 0.875, 0.875, 0.1227], ["Si", 0.0099, 0.9891, 0.0847], ["Si", 0.259, 0.2438, 0.082], ["Si", 0.996, 0.5, 0.0834], ["Si", 0.2575, 0.7426, 0.0803], ["Si", 0.4968, 0.0057, 0.0807], ["Si", 0.7528, 0.2479, 0.0836], ["Si", 0.4982, 0.5012, 0.0824], ["Si", 0.7575, 0.7419, 0.0818], ["Si", 0.1141, 0.3621, 0.0486], ["Si", 0.3869, 0.1353, 0.0348], ["Si", 0.1373, 0.8734, 0.0414], ["Si", 0.3748, 0.6126, 0.0368], ["Si", 0.6335, 0.3813, 0.0455], ["Si", 0.8733, 0.1075, 0.0487], ["Si", 0.6214, 0.8685, 0.0459], ["Si", 0.8862, 0.6183, 0.0375], ["Si", 0.0135, 0.211, 0.0103], ["Si", 0.2318, 0.0241, 0.0003], ["Si", 0.994, 0.7696, 0.0006], ["Si", 0.2284, 0.475, 0.0052], ["Si", 0.531, 0.2712, 0.9967], ["Si", 0.772, 0.9631, 0.0083], ["Si", 0.5272, 0.732, 0.0023], ["Si", 0.7293, 0.5185, 0.0008], ["O", 0.2497, 0.0474, 0.7831], ["O", 0.451, 0.6842, 0.4958], ["O", 0.1019, 0.0529, 0.5011], ["O", 0.8784, 0.8631, 0.0018], ["O", 0.2949, 0.1529, 0.534], ["O", 0.065, 0.3162, 0.9041], ["O", 0.4866, 0.3723, 0.9616], ["O", 0.5159, 0.6006, 0.742], ["O", 0.0812, 0.3576, 0.7612], ["O", 0.1145, 0.8293, 0.6391], ["O", 0.4627, 0.3655, 0.6932], ["O", 0.8657, 0.3737, 0.422], ["Ta", 0.7361, 0.959, 0.7698], ["O", 0.2694, 0.6418, 0.6874], ["O", 0.4212, 0.5544, 0.5561], ["O", 0.7621, 0.2804, 0.9026], ["O", 0.1594, 0.7117, 0.8729], ["Ta", 0.5625, 0.0264, 0.6407], ["O", 0.6039, 0.4894, 0.8803], ["O", 0.0747, 0.2655, 0.5361], ["Ta", 0.1297, 0.5987, 0.4931], ["O", 0.5631, 0.0009, 0.4504], ["O", 0.7795, 0.581, 0.6777], ["O", 0.439, 0.7656, 0.5988], ["O", 0.9113, 0.9399, 0.7632], ["O", 0.7707, 0.0639, 0.8192], ["O", 0.4653, 0.0206, 0.9072], ["Ta", 0.9064, 0.1166, 0.8461], ["Ta", 0.4366, 0.5107, 0.5002], ["Ta", 0.8053, 0.1625, 0.9416], ["O", 0.0544, 0.9103, 0.5636], ["Ta", 0.0949, 0.963, 0.7691], ["Ta", 0.4317, 0.0475, 0.5428], ["O", 0.8894, 0.1704, 0.6862], ["O", 0.6711, 0.6766, 0.6115], ["Si", 0.0097, 0.8828, 0.6084], ["O", 0.5805, 0.4123, 0.5097], ["O", 0.2914, 0.5753, 0.8154], ["O", 0.4945, 0.6187, 0.6604], ["O", 0.7112, 0.031, 0.6084], ["O", 0.8308, 0.4855, 0.7564], ["Ta", 0.834, 0.1326, 0.6339], ["O", 0.9503, 0.9486, 0.4509], ["O", 0.8537, 0.2483, 0.7674], ["O", 0.8327, 0.8991, 0.5225], ["O", 0.2171, 0.2464, 0.4665], ["O", 0.7464, 0.0109, 0.9627], ["O", 0.5779, 0.9376, 0.5299], ["Ta", 0.9189, 0.5394, 0.7095], ["O", 0.897, 0.0752, 0.902], ["O", 0.815, 0.3357, 0.5216], ["O", 0.0335, 0.7611, 0.9536], ["Ta", 0.9803, 0.2469, 0.7288], ["O", 0.3705, 0.8705, 0.4255], ["O", 0.9238, 0.2846, 0.8422], ["Ta", 0.6921, 0.947, 0.4891], ["Ta", 0.2753, 0.7412, 0.8294], ["O", 0.2204, 0.6904, 0.4511], ["O", 0.7561, 0.1067, 0.4935], ["O", 0.9231, 0.2458, 0.9718], ["O", 0.6857, 0.3829, 0.8117], ["O", 0.6342, 0.6322, 0.9942], ["O", 0.2943, 0.4718, 0.7422], ["Ta", 0.997, 0.9103, 0.5078], ["O", 0.6207, 0.6188, 0.4211], ["Ta", 0.572, 0.7381, 0.7791], ["O", 0.0385, 0.6427, 0.7322], ["Ta", 0.4171, 0.5311, 0.7034], ["O", 0.5711, 0.8582, 0.6544], ["O", 0.6357, 0.6227, 0.8158], ["O", 0.2121, 0.6834, 0.5417], ["O", 0.0318, 0.5225, 0.4521], ["O", 0.4219, 0.1108, 0.8342], ["O", 0.6457, 0.218, 0.9679], ["O", 0.0008, 0.5446, 0.9113], ["Ta", 0.6168, 0.3697, 0.9208], ["O", 0.8999, 0.7803, 0.6065], ["O", 0.037, 0.0426, 0.8223], ["O", 0.4589, 0.085, 0.6825], ["Ta", 0.9734, 0.4387, 0.8676], ["O", 0.1195, 0.1217, 0.9908], ["Si", 0.1693, 0.1817, 0.5086], ["Ta", 0.2246, 0.3381, 0.9205], ["O", 0.652, 0.0791, 0.7416], ["O", 0.6769, 0.8144, 0.7396], ["O", 0.6619, 0.1665, 0.6638], ["O", 0.5306, 0.2495, 0.8903], ["O", 0.2813, 0.2873, 0.8093], ["O", 0.5115, 0.8079, 0.9598], ["O", 0.3456, 0.9019, 0.5331], ["Ta", 0.9455, 0.3715, 0.5545], ["O", 0.3755, 0.8154, 0.8716], ["O", 0.0796, 0.1135, 0.7358], ["O", 0.0249, 0.5061, 0.5321], ["O", 0.2648, 0.4825, 0.4977], ["O", 0.6567, 0.3301, 0.7349], ["O", 0.4346, 0.1936, 0.7582], ["Ta", 0.3871, 0.8682, 0.9258], ["O", 0.1545, 0.8247, 0.8007], ["O", 0.7331, 0.4547, 0.9569], ["O", 0.4502, 0.0568, 0.5985], ["O", 0.1444, 0.5645, 0.979], ["Si", 0.4343, 0.1411, 0.8813], ["Si", 0.5428, 0.7262, 0.6311], ["Ta", 0.3726, 0.7266, 0.5469], ["O", 0.6626, 0.2643, 0.4424], ["O", 0.8735, 0.495, 0.5938], ["Si", 0.6867, 0.5058, 0.8397], ["O", 0.4117, 0.7829, 0.7912], ["O", 0.3058, 0.2014, 0.8986], ["O", 0.5383, 0.176, 0.522], ["Si", 0.3444, 0.1538, 0.7949], ["O", 0.8265, 0.5229, 0.8544], ["O", 0.2544, 0.3507, 0.9763], ["Ta", 0.2119, 0.4319, 0.7892], ["Ta", 0.1255, 0.7296, 0.6868], ["O", 0.1347, 0.8656, 0.7219], ["O", 0.9943, 0.6279, 0.6594], ["O", 0.4499, 0.4647, 0.4431], ["Ta", 0.5432, 0.2107, 0.7141], ["O", 0.8906, 0.2538, 0.5997], ["O", 0.727, 0.8078, 0.454], ["O", 0.9524, 0.0078, 0.6283], ["O", 0.1039, 0.1136, 0.4175], ["O", 0.0837, 0.4825, 0.8295], ["Si", 0.7532, 0.3621, 0.7689], ["Ta", 0.6676, 0.2637, 0.4982], ["Ta", 0.8347, 0.6306, 0.6243], ["O", 0.9803, 0.3905, 0.6919], ["O", 0.6401, 0.874, 0.8095], ["Ta", 0.1386, 0.6492, 0.9255], ["O", 0.2811, 0.9711, 0.9578], ["O", 0.0313, 0.7492, 0.4968], ["O", 0.2869, 0.7337, 0.942], ["O", 0.2549, 0.4944, 0.9052]]}, "structure_after_r2scan": {"lattice_angstrom": [[10.88, 0.0, 0.0], [0.0, 10.88, 0.0], [0.0, 0.0, 33.256]], "sites_fractional": [["Si", 0.0076, 0.0069, 0.4068], ["Si", 0.2122, 0.2207, 0.4143], ["Si", 0.977, 0.4776, 0.4075], ["Si", 0.275, 0.7663, 0.4092], ["Si", 0.4834, 0.9689, 0.4091], ["Si", 0.7623, 0.2858, 0.4022], ["Si", 0.5216, 0.5221, 0.4014], ["Si", 0.7167, 0.7337, 0.4082], ["Si", 0.1238, 0.3706, 0.3701], ["Si", 0.3744, 0.1268, 0.3749], ["Si", 0.1264, 0.8705, 0.369], ["Si", 0.3735, 0.6285, 0.3658], ["Si", 0.6252, 0.3834, 0.3608], ["Si", 0.8651, 0.1218, 0.3695], ["Si", 0.6175, 0.8705, 0.3649], ["Si", 0.8744, 0.6315, 0.3711], ["Si", 0.9971, 0.2465, 0.328], ["Si", 0.2522, 0.0019, 0.3291], ["Si", 0.0007, 0.7492, 0.3279], ["Si", 0.2473, 0.4969, 0.3279], ["Si", 0.4952, 0.246, 0.328], ["Si", 0.7464, 0.9985, 0.327], ["Si", 0.4968, 0.7476, 0.3243], ["Si", 0.7568, 0.5092, 0.3253], ["Si", 0.125, 0.125, 0.2863], ["Si", 0.375, 0.375, 0.2863], ["Si", 0.125, 0.625, 0.2863], ["Si", 0.375, 0.875, 0.2863], ["Si", 0.625, 0.125, 0.2863], ["Si", 0.875, 0.375, 0.2863], ["Si", 0.625, 0.625, 0.2863], ["Si", 0.875, 0.875, 0.2863], ["Si", 0.0, 0.0, 0.2454], ["Si", 0.25, 0.25, 0.2454], ["Si", 0.0, 0.5, 0.2454], ["Si", 0.25, 0.75, 0.2454], ["Si", 0.5, 0.0, 0.2454], ["Si", 0.75, 0.25, 0.2454], ["Si", 0.5, 0.5, 0.2454], ["Si", 0.75, 0.75, 0.2454], ["Si", 0.125, 0.375, 0.2045], ["Si", 0.375, 0.125, 0.2045], ["Si", 0.125, 0.875, 0.2045], ["Si", 0.375, 0.625, 0.2045], ["Si", 0.625, 0.375, 0.2045], ["Si", 0.875, 0.125, 0.2045], ["Si", 0.625, 0.875, 0.2045], ["Si", 0.875, 0.625, 0.2045], ["Si", 0.0, 0.25, 0.1636], ["Si", 0.25, 0.0, 0.1636], ["Si", 0.0, 0.75, 0.1636], ["Si", 0.25, 0.5, 0.1636], ["Si", 0.5, 0.25, 0.1636], ["Si", 0.75, 0.0, 0.1636], ["Si", 0.5, 0.75, 0.1636], ["Si", 0.75, 0.5, 0.1636], ["Si", 0.125, 0.125, 0.1227], ["Si", 0.375, 0.375, 0.1227], ["Si", 0.125, 0.625, 0.1227], ["Si", 0.375, 0.875, 0.1227], ["Si", 0.625, 0.125, 0.1227], ["Si", 0.875, 0.375, 0.1227], ["Si", 0.625, 0.625, 0.1227], ["Si", 0.875, 0.875, 0.1227], ["Si", 0.0064, 0.9921, 0.0834], ["Si", 0.2582, 0.2462, 0.0813], ["Si", 0.9947, 0.5018, 0.0828], ["Si", 0.2546, 0.7447, 0.0797], ["Si", 0.4967, 0.007, 0.0805], ["Si", 0.7505, 0.2505, 0.0826], ["Si", 0.4969, 0.5033, 0.0818], ["Si", 0.7553, 0.745, 0.0813], ["Si", 0.1149, 0.3666, 0.0473], ["Si", 0.3896, 0.1384, 0.0336], ["Si", 0.136, 0.8769, 0.0396], ["Si", 0.3737, 0.6165, 0.0356], ["Si", 0.6333, 0.3871, 0.0436], ["Si", 0.8718, 0.1128, 0.046], ["Si", 0.6217, 0.8737, 0.0445], ["Si", 0.8845, 0.6232, 0.0366], ["Si", 0.0177, 0.2151, 0.0088], ["Si", 0.2348, 0.028, 0.9994], ["Si", 0.9908, 0.7753, 0.9991], ["Si", 0.2299, 0.4778, 0.0031], ["Si", 0.5346, 0.2762, 0.9943], ["Si", 0.7699, 0.9674, 0.005], ["Si", 0.5255, 0.7378, 0.0009], ["Si", 0.7269, 0.5272, 0.999], ["O", 0.2645, 0.055, 0.7768], ["O", 0.4613, 0.6772, 0.4911], ["O", 0.1085, 0.0576, 0.4982], ["O", 0.8745, 0.8671, 0.9963], ["O", 0.3108, 0.151, 0.5287], ["O", 0.0734, 0.3214, 0.8992], ["O", 0.4892, 0.3702, 0.9568], ["O", 0.5303, 0.6088, 0.7371], ["O", 0.0676, 0.4041, 0.7478], ["O", 0.1344, 0.8363, 0.6365], ["O", 0.4744, 0.37, 0.6865], ["O", 0.8714, 0.3753, 0.42], ["Ta", 0.7451, 0.9688, 0.7656], ["O", 0.2967, 0.6609, 0.685], ["O", 0.4306, 0.5526, 0.5526], ["O", 0.7769, 0.2876, 0.9031], ["O", 0.1564, 0.7119, 0.868], ["Ta", 0.568, 0.0236, 0.6374], ["O", 0.6085, 0.4873, 0.8761], ["O", 0.0928, 0.2691, 0.5344], ["Ta", 0.1378, 0.6013, 0.4899], ["O", 0.5679, 0.0008, 0.4485], ["O", 0.8123, 0.592, 0.6784], ["O", 0.4684, 0.7653, 0.5919], ["O", 0.9213, 0.9558, 0.7577], ["O", 0.7837, 0.0669, 0.8161], ["O", 0.4577, 0.0257, 0.8992], ["Ta", 0.915, 0.1202, 0.8448], ["Ta", 0.4415, 0.5031, 0.497], ["Ta", 0.8142, 0.1648, 0.9416], ["O", 0.0695, 0.9133, 0.5609], ["Ta", 0.1052, 0.9787, 0.7655], ["Ta", 0.4442, 0.042, 0.5389], ["O", 0.893, 0.1613, 0.6837], ["O", 0.6967, 0.6755, 0.6101], ["Si", 0.0275, 0.8837, 0.6057], ["O", 0.5823, 0.4016, 0.5073], ["O", 0.2866, 0.5836, 0.8075], ["O", 0.5108, 0.6151, 0.6537], ["O", 0.718, 0.0284, 0.6051], ["O", 0.837, 0.4999, 0.7519], ["Ta", 0.8412, 0.1284, 0.6299], ["O", 0.959, 0.9467, 0.4485], ["O", 0.8616, 0.2629, 0.7628], ["O", 0.842, 0.9025, 0.5203], ["O", 0.2244, 0.248, 0.4631], ["O", 0.7395, 0.0155, 0.9594], ["O", 0.5882, 0.9283, 0.5266], ["Ta", 0.9529, 0.5365, 0.7096], ["O", 0.9028, 0.0787, 0.9004], ["O", 0.8285, 0.3365, 0.5193], ["O", 0.0301, 0.7619, 0.9518], ["Ta", 0.9801, 0.2542, 0.722], ["O", 0.3741, 0.8728, 0.4232], ["O", 0.9215, 0.2874, 0.8386], ["Ta", 0.7015, 0.9448, 0.4855], ["Ta", 0.2736, 0.7477, 0.8268], ["O", 0.2279, 0.6923, 0.4487], ["O", 0.7678, 0.1048, 0.4874], ["O", 0.9352, 0.2541, 0.9688], ["O", 0.6836, 0.3945, 0.8044], ["O", 0.6306, 0.6386, 0.9897], ["O", 0.3044, 0.4757, 0.7347], ["Ta", 0.0057, 0.9129, 0.5054], ["O", 0.6259, 0.6181, 0.4187], ["Ta", 0.5775, 0.749, 0.7771], ["O", 0.071, 0.6484, 0.731], ["Ta", 0.434, 0.5387, 0.6988], ["O", 0.5831, 0.8558, 0.6514], ["O", 0.6378, 0.6315, 0.8136], ["O", 0.2258, 0.6828, 0.5381], ["O", 0.0395, 0.5259, 0.4488], ["O", 0.4297, 0.1371, 0.8276], ["O", 0.6555, 0.2285, 0.9666], ["O", 0.9994, 0.5497, 0.9067], ["Ta", 0.6263, 0.3726, 0.9187], ["O", 0.9245, 0.775, 0.6045], ["O", 0.0474, 0.0552, 0.8185], ["O", 0.4672, 0.0879, 0.6787], ["Ta", 0.9765, 0.4404, 0.8637], ["O", 0.122, 0.1241, 0.9891], ["Si", 0.1819, 0.183, 0.5055], ["Ta", 0.2314, 0.3482, 0.9176], ["O", 0.6626, 0.0882, 0.7373], ["O", 0.6844, 0.8243, 0.7368], ["O", 0.6671, 0.1697, 0.6583], ["O", 0.5535, 0.2446, 0.8865], ["O", 0.2698, 0.296, 0.7974], ["O", 0.5052, 0.8156, 0.9584], ["O", 0.3563, 0.8991, 0.5271], ["Ta", 0.9603, 0.3719, 0.5523], ["O", 0.3737, 0.8186, 0.8678], ["O", 0.094, 0.1371, 0.7339], ["O", 0.0303, 0.5076, 0.5283], ["O", 0.2692, 0.4793, 0.4949], ["O", 0.6702, 0.3384, 0.7275], ["O", 0.4437, 0.2072, 0.7518], ["Ta", 0.3865, 0.8778, 0.9231], ["O", 0.1602, 0.8411, 0.798], ["O", 0.7352, 0.4654, 0.9544], ["O", 0.4561, 0.0479, 0.5952], ["O", 0.15, 0.5658, 0.9744], ["Si", 0.4432, 0.1534, 0.8756], ["Si", 0.5645, 0.7251, 0.6264], ["Ta", 0.3879, 0.7242, 0.542], ["O", 0.6687, 0.2681, 0.441], ["O", 0.8986, 0.4897, 0.5944], ["Si", 0.689, 0.5104, 0.8356], ["O", 0.4152, 0.7856, 0.7873], ["O", 0.3194, 0.2243, 0.8916], ["O", 0.5601, 0.1674, 0.523], ["Si", 0.351, 0.1692, 0.788], ["O", 0.8307, 0.5248, 0.8484], ["O", 0.2575, 0.355, 0.9737], ["Ta", 0.2085, 0.4474, 0.7803], ["Ta", 0.1474, 0.7392, 0.6851], ["O", 0.1427, 0.8813, 0.7184], ["O", 0.025, 0.6285, 0.6588], ["O", 0.4555, 0.4615, 0.4401], ["Ta", 0.5532, 0.2203, 0.7078], ["O", 0.8983, 0.2462, 0.5952], ["O", 0.7364, 0.8067, 0.4507], ["O", 0.9615, 0.0051, 0.6251], ["O", 0.1084, 0.1141, 0.415], ["O", 0.0842, 0.4797, 0.8243], ["Si", 0.7599, 0.3763, 0.7632], ["Ta", 0.6822, 0.261, 0.4967], ["Ta", 0.8596, 0.628, 0.6244], ["O", 0.9759, 0.3868, 0.6818], ["O", 0.6437, 0.8862, 0.8058], ["Ta", 0.1353, 0.6539, 0.9229], ["O", 0.2857, 0.9821, 0.9556], ["O", 0.0393, 0.7507, 0.4949], ["O", 0.28, 0.7473, 0.9362], ["O", 0.2568, 0.5049, 0.9024]]}, "definitions": "The barrier for holes is the channel's valence edge less the insulator's, and that for electrons is the insulator's conduction edge less the channel's. By our own rule, the glass's valence edge passes over one filled level for every 20 anions, which in oxides usually puts it 0.2 to 0.7 eV under the highest, and with nitrogen can put it further. Its conduction edge passes over up to as many empty levels that are spread over fewer than ten atoms.", "run_times": ["r²SCAN and HSE06 on the channel's crystal in our DFT code (8 atoms): 26 s on 16 vCPUs (Intel Xeon).", "melt, quench and vibrations of the glass with PET-MAD, 6 runs (102 atoms): 1,055 to 2,287 s each on 4 vCPUs (AMD EPYC, Intel Xeon).", "r²SCAN relaxation of the glass in our DFT code, 6 runs (102 atoms): 179 to 364 s each on 16 vCPUs (AMD EPYC, Intel Xeon).", "levels of the glass in our DFT code, once with HSE06 and twice with dielectric-dependent PBE0, 6 runs (102 atoms): 189 to 661 s each on 16 vCPUs (AMD EPYC, Intel Xeon).", "melt and quench of the insulator on the channel with PET-MAD, 10 runs (223 atoms): 658 to 1,407 s each on 16 vCPUs (AMD EPYC, Intel Xeon).", "r²SCAN relaxation of the stack in our DFT code, 10 runs (223 atoms): 102 to 227 s each on 16 vCPUs (AMD EPYC)."]}